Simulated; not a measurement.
{"title": "CH₃* + H* → CH₄(g), at two neighbouring top atoms (N–CH₃ and N–H) on otherwise H-covered InN(000-1)", "sort": "recombinative desorption", "process": "epitaxy on InN from the vapour, or its doping, pretreatment or contamination", "equation": "CH₃* + H* → CH₄(g)", "surface": "H-covered InN(000-1): the face that ends in N. Three top atoms in four bear H, except at the reacting site. The site is two neighbouring top atoms (N and N), of which the first bears CH₃ and the second H. In the equation, * marks a group on the surface.", "series": [{"series": "recombinative desorption, as the crystal changes (reaction: CH₃* + H* → CH₄(g); face: (000-1); cover of the other sites: H; site: two neighbouring top atoms)", "what_changes": "the crystal", "here": "InN, at two neighbouring top atoms (N–CH₃ and N–H), with one top atom in four uncovered"}, {"series": "recombinative desorption, as the face changes (reaction: CH₃* + H* → CH₄(g); crystal: InN; cover of the other sites: H)", "what_changes": "the face", "here": "(000-1), at two neighbouring top atoms (N–CH₃ and N–H), with one top atom in four uncovered"}, {"series": "recombinative desorption, as the reaction changes (crystal: InN; face: (000-1); cover of the other sites: H; site: two neighbouring top atoms)", "what_changes": "the reaction", "here": "CH₃* + H* → CH₄(g), at two neighbouring top atoms (N–CH₃ and N–H), with one top atom in four uncovered"}], "method": {"slab": "The slab has 8 atomic layers, and was built at the bulk's r²SCAN+rVV10 lattice constants. Its lowest two layers are held, as is the underside's ending of H on three dangling bonds in four and NH₃ on the fourth. The top's reconstruction and cover were chosen, and weren't tested against others. For this record DFT relaxed all but the 45 held atoms of the slab's 129 (In₄₈CH₂₉N₅₁), in a periodic cell of 12.25 by 12.25 Å at 120° (1.30 nm²) that is 27.5 Å high.", "dft": "Plane-wave PAW DFT in our DFT code, with a cutoff of 510 eV (around which the plane waves fade out), a 2×2 mesh of k-points shifted from Γ by 0.5 and 0.5 of a step, Gaussian smearing of 0.02 eV and a dipole correction. Each gas is one molecule in a box, at the same cutoff. Structures were converged on r²SCAN+rVV10's own forces, to 0.03 eV/Å unless a doubt says otherwise, by our optimiser, in which a learned potential only chooses the next point. Each energy is then a single point with a search for lower electronic states, magnetic ones included. The values in HSE06-D3(BJ), rev-vdW-DF2 and RPBE are such single points on r²SCAN+rVV10's structures, and not those methods' own minima or saddles. RPBE has no dispersion term, so can put a state that dispersion binds, as it does a large adsorbed molecule, far too high.", "search": "Paths were searched with the potential PET-MAD (PET-MAD-S 1.6, learned from r²SCAN without spin), with D3(BJ) added. From 1 choice of reacting atoms it relaxed 95 poses with the bonds half made, tried to climb from 1 of them to saddles, and drove the bonds from 10 other starts, and found 6 paths, repeats included. One of the lowest paths was then tried in DFT. Each saddle has a negative curvature in DFT, and was followed down on both sides. A lower path, or another reaction altogether, may exist.", "zero_point_terms": "They are harmonic, from the vibrations of 12 atoms at and around the reacting bonds, with all the others held. Each is for r²SCAN+rVV10's own states, and needn't suit a method whose value is between others.", "warnings": "The optimiser's points go through the program's interface for dynamics, which can warn of a trajectory's energy whenever the search jumps to an unrelated structure. A real change of electronic state at a given structure shows against its single point, and is then listed as a doubt."}, "known_errors": ["This sort of step missed our check against measurements. Against 6 measured barriers to the desorption of H₂ from Si, Ge and diamond, and of HCl and HBr from Ge, with zero-point terms added and the lowest of our mechanisms for each, r²SCAN+rVV10 was off by 0.33 eV on average (15% of their mean size), and too high in 4. On the same structures the error was 0.34 eV (15%) in HSE06-D3(BJ), 0.43 eV (19%) in rev-vdW-DF2, 0.49 eV (21%) in RPBE. Of 8 differences over 0.3 eV between those cases, r²SCAN+rVV10 had the right sign in 8, and was off by 0.63 eV (39%) on average. Most of the references rest on desorption peaks with an assumed prefactor, and are uncertain by about 15%. The largest misses, on diamond, are each for one mechanism. ", "In 94 random steps of this kind, a second search with two to four times the tries found a path more than 0.1 eV lower, or one with no barrier, in 6, where barriers averaged 1.0 eV. Six slower ones hadn't ended, and neither search can find a mechanism that wasn't among its routes.", "On our structures, mostly of non-metals, VASP's single points repeated 133 of r²SCAN+rVV10's barriers to 0.008 eV on average (1% of their mean size), and 159 reaction energies to 0.012 eV (1%). A finer k-mesh moved such values by under 0.01 eV on average (under 1%), and by 0.17 eV at most.", "Energies are electronic ones, extrapolated to no smearing, with no zero-point, thermal or entropy terms and no spin–orbit coupling. They hold for this slab and coverage, and the slab's size wasn't varied for this case."], "doubts": ["Some of these results are doubtful; see the notes after them."], "reacting_bonds": {"site_and_mechanism": "the two groups join and leave", "bonds_to_form": ["C126–H125"], "bonds_to_break": ["N6–C126", "N3–H125"]}, "outcome": "One saddle was found on the path.", "values": [{"quantity": "barrier, for a part of the step", "definition": "The energy of the saddle less that of the surface before the step.", "eV": {"r²SCAN+rVV10": 3.76, "HSE06-D3(BJ)": 4.05, "rev-vdW-DF2": 3.84, "RPBE": 3.61}, "agreement": "The slab's 3 methods with dispersion span 0.29 eV, or 8% of r²SCAN+rVV10's value.", "zero_point_term_to_add_eV": {"r²SCAN+rVV10": -0.3}}, {"quantity": "reverse barrier, for a part of the step", "definition": "The energy of the saddle less that of the path's end.", "eV": {"r²SCAN+rVV10": 0.35, "HSE06-D3(BJ)": 0.37, "rev-vdW-DF2": 0.31, "RPBE": 0.45}, "agreement": "The slab's 3 methods with dispersion span 0.06 eV, or 17% of r²SCAN+rVV10's value.", "zero_point_term_to_add_eV": {"r²SCAN+rVV10": -0.14}}, {"quantity": "reaction energy", "definition": "The energy of the products apart less that of the surface before the step. It's negative where the step releases energy. The surface after is the lowest of 2 relaxed forms.", "eV": {"r²SCAN+rVV10": 3.54, "HSE06-D3(BJ)": 3.85, "rev-vdW-DF2": 3.65, "RPBE": 3.09}, "agreement": "The slab's 3 methods with dispersion agree on the sign, and span 0.31 eV, or 9% of r²SCAN+rVV10's value. RPBE, without dispersion, has the same sign as r²SCAN+rVV10.", "zero_point_term_to_add_eV": {"r²SCAN+rVV10": -0.16}}, {"quantity": "reaction energy before anything leaves", "definition": "The energy of the path's end less that of the surface before the step.", "eV": {"r²SCAN+rVV10": 3.41, "HSE06-D3(BJ)": 3.68, "rev-vdW-DF2": 3.53, "RPBE": 3.16}, "agreement": "The slab's 3 methods with dispersion agree on the sign, and span 0.27 eV, or 8% of r²SCAN+rVV10's value. RPBE, without dispersion, has the same sign as r²SCAN+rVV10.", "zero_point_term_to_add_eV": {"r²SCAN+rVV10": -0.16}}, {"quantity": "desorption energy of what leaves", "definition": "The energy of the products apart less that of the path's end. It includes the surface's relaxation afterwards, and no barrier to it was searched for.", "eV": {"r²SCAN+rVV10": 0.13, "HSE06-D3(BJ)": 0.17, "rev-vdW-DF2": 0.12, "RPBE": -0.07}, "agreement": "The slab's 3 methods with dispersion agree on the sign, and span 0.05 eV, or 38% of r²SCAN+rVV10's value. RPBE, without dispersion, has the opposite sign to r²SCAN+rVV10.", "zero_point_term_to_add_eV": {"r²SCAN+rVV10": 0.0}}], "notes": ["Where two minima follow each other on the path, the saddle between them wasn't located. They can differ in conformation or in bonding.", "No rate is given, since the barrier or the vibrations that were calculated don't support one."], "states": {"about": "All of these are r²SCAN+rVV10's, unless a key names another method. An atom's number is its place in the cell, and a bonded neighbour is any atom within about 1.3 times the sum of the covalent radii, which at a saddle can be a mere contact. Energies count from the surface before the step, with any arriving gas far away. An imaginary wavenumber is from DFT's curvature along a direction that the optimiser's model gave, so its size is a lower limit. Stiff vibrations are the harmonic ones above 1300 cm⁻¹, of the atoms around the reacting bonds alone. Atoms' moments are Hirshfeld's. A slab's gap and edges are those of the whole thin slab at its k-points, surface states and underside included, so they aren't the material's own. Those points omit Γ, so they can overstate even the slab's gap, and serve only to compare states. Where a molecule has no bound empty level, its LUMO is a state of its box. The dipole is the whole cell's, and is positive where its positive end is on top.", "in_order": [{"state": "the surface before the step", "is": "a minimum", "energy_eV": 0.0, "lengths_Å": {"C126–H125": 3.56, "N6–C126": 1.49, "N3–H125": 1.02}, "stiff_vibrations_per_cm": [1434, 1488, 1499, 2947, 2994, 3011, 3435], "bonded_neighbours_Å": {"N3": "H125 1.02, In17 2.16, In13 2.17, In15 2.17", "N6": "C126 1.49, In17 2.16, In20 2.18, In16 2.18", "H125": "N3 1.02", "C126": "H128 1.10, H127 1.10, H129 1.10, N6 1.49"}, "bader_charges_e": {"N3": -1.41, "N6": -1.34, "H125": 0.34, "C126": 0.33}, "gap_eV": {"r²SCAN+rVV10": 1.37, "HSE06-D3(BJ)": 1.99}, "band_edges_from_the_vacuum_eV": {"r²SCAN+rVV10": {"highest_filled": -4.47, "lowest_empty": -3.1}, "HSE06-D3(BJ)": {"highest_filled": -4.86, "lowest_empty": -2.87}}, "dipole_e_Å": 0.18}, {"state": "the path's start", "is": "a minimum", "energy_eV": 0.0, "lengths_Å": {"C126–H125": 3.56, "N6–C126": 1.48, "N3–H125": 1.02}}, {"state": "intermediate 1", "is": "a minimum", "energy_eV": 3.3, "lengths_Å": {"C126–H125": 2.52, "N6–C126": 5.2, "N3–H125": 1.02}}, {"state": "the saddle", "is": "a saddle", "energy_eV": 3.76, "lengths_Å": {"C126–H125": 1.31, "N6–C126": 4.43, "N3–H125": 1.28}, "angles_deg": {"N6–C126–H125": 54, "N3–H125–C126": 177}, "imaginary_wavenumber_per_cm": 1437, "stiff_vibrations_per_cm": [1423, 1428, 3052, 3188, 3196], "bonded_neighbours_Å": {"N3": "H125 1.28, In17 2.14, In13 2.16, In15 2.16", "N6": "In17 2.13, In20 2.14, In16 2.14", "H125": "N3 1.28, C126 1.31", "C126": "H127 1.09, H128 1.09, H129 1.09, H125 1.31"}, "bader_charges_e": {"N3": -1.28, "N6": -1.16, "H125": 0.26, "C126": -0.13}, "moments_muB": {"cell": 2.0, "N6": 0.77, "N3": 0.42, "C126": 0.37}, "gap_eV": {"r²SCAN+rVV10": 0.72, "HSE06-D3(BJ)": 1.51}, "dipole_e_Å": 0.11}, {"state": "the path's end", "is": "a minimum", "energy_eV": 3.41, "lengths_Å": {"C126–H125": 1.09, "N6–C126": 4.84, "N3–H125": 2.2}, "bonded_neighbours_Å": {"N3": "In17 2.13, In13 2.14, In15 2.14", "N6": "In17 2.13, In16 2.14, In20 2.14", "H125": "C126 1.09", "C126": "H128 1.09, H127 1.09, H129 1.09, H125 1.09"}, "bader_charges_e": {"N3": -1.16, "N6": -1.16, "H125": 0.02, "C126": -0.01}, "moments_muB": {"cell": -2.0, "N6": -0.77, "N3": -0.75}, "gap_eV": {"r²SCAN+rVV10": 0.68, "HSE06-D3(BJ)": 1.43}, "dipole_e_Å": 0.02}, {"state": "the surface after the step", "is": "a minimum", "bonded_neighbours_Å": {"N3": "In17 2.13, In15 2.14, In13 2.14", "N6": "In17 2.13, In20 2.14, In16 2.14"}, "bader_charges_e": {"N3": -1.16, "N6": -1.16}, "moments_muB": {"cell": 2.0, "N3": 0.77, "N6": 0.77}, "gap_eV": {"r²SCAN+rVV10": 0.66, "HSE06-D3(BJ)": 1.41}, "band_edges_from_the_vacuum_eV": {"r²SCAN+rVV10": {"highest_filled": -4.67, "lowest_empty": -4.02}, "HSE06-D3(BJ)": {"highest_filled": -5.01, "lowest_empty": -3.6}}, "dipole_e_Å": 0.02}, {"state": "the leaving gas", "is": "a molecule of CH₄", "lengths_Å": {"C126–H125": 1.09}, "bonded_neighbours_Å": {"H125": "C126 1.09", "C126": "H127 1.09, H128 1.09, H129 1.09, H125 1.09"}, "bader_charges_e": {"H125": -0.01, "C126": 0.02}, "homo_lumo_gap_eV": {"r²SCAN+rVV10": 9.74, "HSE06-D3(BJ)": 10.18}}]}, "structures": {"about": "Positions in Å of the reacting groups and the atoms that hold them, with the vacuum along +z. The slab is periodic in its plane, so two bonded atoms may be printed a cell apart. The minima and saddles are r²SCAN+rVV10's.", "the path's start": "N3 1.03 1.77 17.67; N6 4.09 3.54 17.74; In13 2.12 0.00 17.04; In15 -1.06 1.84 17.04; In16 5.06 1.72 17.03; In17 2.06 3.54 16.99; In20 5.06 5.36 17.03; H125 1.03 1.79 18.69; C126 4.09 3.54 19.22; H127 5.11 3.56 19.63; H128 3.57 4.42 19.63; H129 3.60 2.64 19.63", "the saddle": "N3 1.01 1.76 17.58; N6 4.10 3.54 17.45; In13 2.13 -0.01 17.04; In15 -1.08 1.84 17.03; In16 5.08 1.67 17.05; In17 2.02 3.54 16.98; In20 5.08 5.40 17.05; H125 1.01 1.81 18.86; C126 0.99 1.93 20.16; H127 2.02 2.14 20.43; H128 0.30 2.75 20.34; H129 0.64 0.97 20.52", "the path's end": "N3 1.01 1.75 17.41; N6 4.11 3.54 17.45; In13 2.15 -0.03 17.04; In15 -1.10 1.84 17.04; In16 5.08 1.67 17.05; In17 2.04 3.56 16.98; In20 5.08 5.41 17.05; H125 0.91 1.84 19.61; C126 0.89 1.96 20.70; H127 1.89 2.21 21.05; H128 0.19 2.76 20.95; H129 0.56 1.03 21.16"}, "notes_on_the_results": {"doubts": ["N6–C126 parted between the path's start and intermediate 1, where no saddle was located, so the saddles given are those of other parts of the step.", "Intermediate 1 lies 3.30 eV above the path's start. No path up to it was converged, so a higher saddle may lie there.", "The total spin changes between the path's start and intermediate 1. The crossing between the spin states wasn't calculated, and may lie higher or slow the step.", "The program warned of the electronic state or energy of the saddle (changed spin).", "The program warned of the electronic state or energy of the path's end (changed order)."]}, "run_times": ["relaxations with the learned potential PET-MAD and D3(BJ) (129 atoms): 31 s on 8 vCPUs (AMD EPYC).", "search for the step's paths with the learned potential PET-MAD and D3(BJ) (129 atoms): 1,720 s on 16 vCPUs (Intel Xeon).", "r²SCAN+rVV10 relaxation in our DFT code, with the learned potential PET-MAD choosing the steps, 4 runs (124 to 129 atoms): 154 to 1,107 s each on 16 vCPUs (AMD EPYC, Intel Xeon).", "r²SCAN+rVV10 single point in our DFT code, with a search for lower electronic states, 12 runs (124 to 129 atoms): 239 to 2,108 s each on 16 vCPUs (AMD EPYC, AMD EPYC 9755, Intel Xeon, Intel Xeon 6975P-C).", "r²SCAN+rVV10 search for saddles and their ends in our DFT code, with the learned potential PET-MAD choosing the steps, 2 runs (129 atoms): 4,398 to 20,011 s each on 16 vCPUs (AMD EPYC, Intel Xeon).", "r²SCAN+rVV10 relaxation of a molecule in our DFT code, with the learned potential PET-MAD choosing the steps (5 atoms): 24 s on 8 vCPUs (Intel Xeon).", "r²SCAN+rVV10 single point of a molecule in our DFT code, with a search for lower electronic states (5 atoms): 24 s on 8 vCPUs (Intel Xeon).", "rev-vdW-DF2 single point of a molecule in our DFT code, with a search for lower electronic states (5 atoms): 31 s on 8 vCPUs (Intel Xeon).", "RPBE single point of a molecule in our DFT code, with a search for lower electronic states (5 atoms): 19 s on 8 vCPUs (Intel Xeon).", "HSE06-D3(BJ) single point of a molecule in our DFT code, with a search for lower electronic states (5 atoms): 35 s on 8 vCPUs (Intel Xeon).", "rev-vdW-DF2 single point in our DFT code, with a search for lower electronic states (129 atoms): 105 s on 16 vCPUs (AMD EPYC).", "RPBE single point in our DFT code, with a search for lower electronic states (129 atoms): 129 s on 16 vCPUs (AMD EPYC).", "HSE06-D3(BJ) single point in our DFT code, with a search for lower electronic states (129 atoms): 27 s on one H100.", "rev-vdW-DF2 single points on 3 structures in our DFT code, with a search for lower electronic states (129 atoms): 1,236 s on 16 vCPUs (Intel Xeon).", "RPBE single points on 3 structures in our DFT code, with a search for lower electronic states (129 atoms): 1,702 s on 16 vCPUs (Intel Xeon).", "HSE06-D3(BJ) single points on 3 structures in our DFT code, with a search for lower electronic states (129 atoms): 85 s on one H100.", "r²SCAN+rVV10 force constants by finite differences in our DFT code, 4 runs (124 to 129 atoms): 1,459 to 5,045 s each on 16 vCPUs (AMD EPYC, Intel Xeon).", "r²SCAN+rVV10 force constants by finite differences in our DFT code (5 atoms): 152 s on 8 vCPUs (Intel Xeon)."]}